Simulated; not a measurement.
{"formula": "Zr2InC", "space_group": "P6_3/mmc", "property": "the elastic constants, and the bulk, shear and Young's moduli", "method": {"name": "small strains, starting from the crystal as relaxed in revTPSS", "program": "VASP 6.6.1", "run_in": "revTPSS", "as_run": ["VASP strained the relaxed crystal, in revTPSS."], "in_general": "The cell is strained slightly along each independent direction, its atoms are relaxed, and the elastic constants are read from the stresses, in the ground state's own method and magnetic order. The moduli are Hill's means for a dense polycrystal at 0 K. They say how a perfect crystal gives at first, and nothing of when it yields or breaks. Our DFT code, VASP or ABINIT gives the forces and stresses, and our own scripts fit the constants to them. Outside our DFT code they also relax the atoms, and they correct VASP's stress for its cutoff."}, "notes": ["VASP strained the relaxed crystal, in revTPSS."], "values": {"bulk_modulus_in_GPa": 128, "shear_modulus_in_GPa": 90, "Young's_modulus_in_GPa": 218}, "structure": {"cell": {"a": 3.342, "c": 14.95}, "sites": [["Zr", "4f", "1/3", "2/3", 0.583], ["In", "2c", "1/3", "2/3", 0.25], ["C", "2a", 0, 0, 0]], "relaxed_in": "revTPSS", "starting_structure": "a calculated one from the Materials Project"}, "notes_on_the_results": {"notes": ["Elastic constants in GPa (atoms relaxed under strains of about 2%, x along a and y in the plane of a and b): C₁₁ = 266, C₁₂ = 66.4, C₁₃ = 64.6, C₃₃ = 234, C₄₄ = 80.7.", "A polycrystal, by Hill's mean: bulk modulus 128 GPa, shear modulus 89.7 GPa, Young's modulus 218 GPa, Poisson's ratio 0.22."]}, "run_times": {"this_calculation": ["The learned potential PET-OMat, finite-difference Hessian to precondition DFT's relaxation, 4 runs (8 atoms): 15 s each on 4 vCPUs (AMD EPYC), summing to 60 s.", "VASP, revTPSS relaxation in a fixed cell for the elastic constants, 2 runs (8 atoms, 2,000 k-points, 3 steps): 6.1 to 12 min each on 16 vCPUs.", "VASP, revTPSS relaxation in a fixed cell for the elastic constants, 2 runs (8 atoms, 2,000 k-points, 4 steps): 29 to 36 min each on 32 vCPUs.", "Together these used 40 vCPU-hours."]}}